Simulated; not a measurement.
{"material": "amorphous ZrTiO₄", "nominal_atomic_percent": {"O": 66.67, "Ti": 16.67, "Zr": 16.67}, "how_its_cells_were_made": "The learned potential PET-MAD-S 1.6 cooled 6 melts of about 102 atoms (starting temperature 3600 to 3900 K) at 79 to 85 K/ps, with its pressure corrected to DFT's, to 45% of their starting temperature, and then to 300 K in a few ps. VASP, in r²SCAN+rVV10 without spin, then relaxed each glass's atoms and volume at 0 K. Springs kept the hot anions from pairing. So fast a quench leaves more disorder than a real glass has, and the composition may really crystallise or unmix.", "cell": "Number 5 of 6. One cell's values scatter about the glass's.", "atoms_in_the_cell": {"O": 68, "Ti": 17, "Zr": 17}, "structure": {"method": "A learned potential's quench, last relaxed in r²SCAN+rVV10 by our DFT code.", "cubic_cell_side_angstrom": 10.671, "positions_angstrom": {"O": [[1.21, 9.8, 2.05], [10.2, 8.17, 9.28], [5.11, 1.69, 10.22], [5.76, 9.21, 3.66], [8.61, 2.88, 8.76], [4.7, 4.61, 7.5], [2.99, 7.5, 3.52], [1.97, 8.07, 5.99], [10.52, 5.31, 1.51], [2.92, 2.64, 1.12], [1.61, 6.33, 8.09], [0.76, 3.13, 10.54], [4.04, 7.47, 7.3], [0.08, 9.49, 5.21], [1.71, 9.36, 8.54], [1.52, 3.51, 7.9], [4.26, 5.03, 1.3], [8.39, 1.75, 6.48], [0.42, 1.96, 5.76], [9.38, 0.52, 3.35], [2.34, 4.54, 3.07], [0.7, 1.27, 8.59], [4.51, 7.37, 1.6], [8.77, 3.1, 0.77], [7.28, 0.32, 8.77], [7.04, 0.6, 1.85], [6.03, 6.48, 3.63], [1.25, 5.2, 5.76], [8.43, 6.38, 0.01], [10.13, 5.1, 9.23], [3.87, 5.49, 5.34], [4.73, 6.63, 9.61], [3.32, 2.77, 5.67], [4.55, 1.36, 2.89], [5.89, 1.64, 4.95], [7.88, 3.06, 3.54], [3.35, 1.69, 8.24], [5.29, 4.08, 3.86], [0.37, 2.87, 2.46], [7.78, 9.99, 5.51], [10.15, 4.35, 4.11], [2.07, 0.53, 0.0], [8.41, 6.37, 4.53], [2.14, 1.58, 3.73], [6.85, 4.43, 5.73], [6.37, 7.37, 6.24], [9.57, 4.41, 6.58], [2.42, 0.18, 6.31], [7.46, 5.06, 8.16], [2.01, 5.42, 0.23], [7.2, 7.82, 8.67], [0.1, 7.06, 3.7], [8.41, 8.41, 2.9], [9.72, 10.29, 7.44], [4.69, 9.69, 9.08], [6.01, 4.0, 9.95], [10.05, 6.94, 6.69], [6.16, 3.13, 1.71], [10.13, 7.99, 1.11], [4.3, 10.04, 1.26], [2.03, 7.83, 0.06], [3.15, 9.96, 3.71], [3.48, 3.7, 9.71], [4.91, 10.32, 6.3], [7.39, 9.2, 0.36], [6.01, 2.5, 7.3], [8.16, 5.29, 2.35], [9.73, 10.64, 10.66]], "Ti": [[1.71, 1.7, 7.14], [4.91, 3.86, 5.77], [10.11, 5.88, 5.17], [8.33, 8.02, 9.93], [4.35, 8.85, 2.68], [3.56, 6.59, 0.2], [9.27, 3.65, 2.4], [2.69, 6.46, 6.53], [0.45, 4.89, 7.68], [4.77, 2.93, 8.65], [6.34, 1.89, 3.02], [4.79, 3.41, 0.63], [9.37, 6.84, 2.44], [8.01, 3.63, 7.04], [2.14, 2.3, 9.84], [7.05, 4.94, 3.89], [1.45, 4.02, 1.39]], "Zr": [[3.51, 9.43, 7.55], [5.87, 6.41, 7.9], [1.3, 3.34, 4.36], [4.1, 5.77, 3.23], [0.25, 8.64, 7.25], [5.8, 10.5, 10.45], [8.71, 10.15, 1.8], [3.9, 0.91, 4.86], [1.4, 8.73, 3.86], [9.59, 0.48, 5.32], [8.05, 4.4, 10.07], [9.27, 0.97, 8.89], [7.13, 8.14, 4.67], [6.66, 0.56, 6.74], [2.73, 0.71, 1.98], [0.31, 6.45, 10.47], [0.95, 9.52, 10.55]]}}, "density": {"method": "The volume that VASP's r²SCAN+rVV10 gave after the learned potential's quench.", "known_error": "It was 4% from the measured density (root mean square) in 45 oxide glasses and dense films.", "g_per_cm3": 4.72}, "thermal_conductivity": {"method": "Calculated by the harmonic theory of Allen and Feldman, in r²SCAN+rVV10 without spin, by our plane-wave PAW DFT code. That relaxed the cell's atoms again at its volume, to 0.003 eV/Å, and found its force constants by perturbation theory, at 500 eV and Γ. They were interpolated to 4×4×4 wavevectors, with the long-ranged forces of the Born charges. A mode's diffusivity sums its couplings to the others by the heat flux, and we gave that sum's delta function a Gaussian's standard deviation of 1.2 meV, which is four spacings of the lower half of the modes. The modes have Bose–Einstein statistics, and the structure is frozen at every temperature. Anharmonicity, the long free paths of sound waves, any electrons' heat and a film's interfaces are left out.", "known_error": "It usually reads low, and it failed its check on films. For about 55 bulk oxide glasses at room temperature, it gave a median 0.8 of the measured value, and 0.65 to 1.1 for eight in ten. About a quarter of those were measured as diffusivities, which we multiplied by our own heat capacities. For 19 oxide and nitride films the median was 0.8 too, but that range was 0.5 to 1.6, and it predicted the changes between one laboratory's films no better than assuming none. In–Zn and In–Ga–Zn oxides read 0.45 to 0.75, and no oxide of Hf or Zr could be checked. Other temperatures are nearly unchecked, and the cold values can be much lower still, as Si₃N₄'s was at 100 K.", "at_300_k_w_per_m_k": 1.09, "along_x_y_and_z_at_300_k_w_per_m_k": [1.09, 1.03, 1.15], "by_temperature_w_per_m_k": {"100 K": 0.506, "150 K": 0.731, "200 K": 0.893, "250 K": 1.01, "300 K": 1.09, "400 K": 1.19, "500 K": 1.25, "600 K": 1.28}}, "dielectric_response": {"method": "Perturbation theory in r²SCAN+rVV10 by our DFT code, on a shifted 2×2×2 mesh, with the ions' part from the harmonic modes at Γ. One soft mode can dominate that part in a cell.", "known_error": "These weren't themselves checked against measurements. In 356 oxide cells both constants were a median 2% above those of a method in VASP, whose static constant erred by about 25% against measured oxides. That one was 1.6 to 1.8 times too high for five of nine films with much La or Zr, and only 0.4 to 0.6 of the four highest measured constants, those of Nb₂O₅, SrTa₂O₆, LaLuO₃ and a bismuth borate.", "electronic_dielectric_constant": 5.13, "static_dielectric_constant": 28.7, "mean_born_charges_e": {"O": -2.65, "Ti": 5.06, "Zr": 5.54}}, "run_times": ["r²SCAN+rVV10 relaxation, perturbation theory with a field and Allen–Feldman sums in our DFT code (102 atoms): 606 s on 16 vCPUs (AMD EPYC)."]}